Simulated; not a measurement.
{"formula": "NbVMoFe", "space_group": "F-43m", "property": "magnetic ground state among collinear orders", "method": {"name": "r²SCAN", "program": "dft", "known_error": "On metals of V to Ni other than oxides and halides in our tests, it told rightly whether a magnet has a net moment or is an antiferromagnet in 82 of 96, made strong magnets' net moments 14% too large on average, and gave moments to 13 of 22 that have no magnetic order. Its competing phases and elements may have used any of our builds. Put on one zero, their energies agreed within 0.13 meV per atom in nine of ten, but about one magnetic run in fifty ended in another state."}, "notes": ["The moments are spins alone, and a site's is that within a sphere whose radius is about 0.4 of its atom's shortest bond.", "The polarisation is averaged over about 0.1 eV.", "Moments that are too large can reverse the polarisation's sign, as they do in iron.", "r²SCAN puts the magnetic metals Cr, Fe and Co too low in energy beside many of their compounds, so one that has been made can seem unstable, most of all where that element is among its competing phases.", "In our tests r²SCAN made most magnetic metals' net moments too large, a few by over half. A weak moment can be several times too large, and even a large one may not be real."], "caution": "Some of these results are doubtful; see the notes after them.", "values": {"magnetic_order": "ferrimagnetic", "kind_of_order_is_decided_in_this_method": true, "net_moment_μB_per_formula_unit": 0.77, "magnetisation_T": 0.15, "site_moments_μB": {"Nb": -0.35, "V": -1.23, "Mo": 0.41, "Fe": 2.43}, "spin_polarisation_at_fermi_level_percent": 13, "list_of_orders": [{"order": "the ground state's order (spins opposed in all of the Fe–V pairs at 2.67 Å and none of the Fe–Fe pairs at 4.37 Å)", "energy_meV_per_magnetic_atom": 0}, {"order": "spins opposed in 2/3 of the Fe–Fe pairs at 4.37 Å (no moment on V)", "energy_meV_per_magnetic_atom": 64}, {"order": "spins opposed in 3/4 of the Fe–V pairs at 2.67 Å and half of the Fe–Fe pairs at 4.37 Å (0.2 μB on V and 1.7 μB on Fe)", "energy_meV_per_magnetic_atom": 106}]}, "structure": {"cell": {"a": 6.177}, "sites": [["Nb", "4a", 0, 0, 0], ["V", "4b", 0.5, 0.5, 0.5], ["Mo", "4c", 0.25, 0.25, 0.25], ["Fe", "4d", 0.75, 0.75, 0.75]], "relaxed_in": "r²SCAN", "starting_structure": "a calculated one from the Alexandria database"}, "ground_state": {"method": "r²SCAN", "program": "dft", "energy_above_hull_meV_per_atom": 118}, "notes_on_the_results": {"notes": ["By their coarse meshes of k-points, the list's energies can be several meV off.", "Spins are opposed in all of the Fe–V pairs at 2.67 Å.", "This is the lowest state found from nine collinear starts. The list's distances and energies, per V or Fe atom, are from rougher runs with fewer k-points, on the structure relaxed from parallel spins. Some spins of a parallel start turned over by themselves, so there is no relaxed parallel state to compare with. The list leaves out the state without moments, which lies at +125."]}}